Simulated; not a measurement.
{"formula": "ZnAl2GeN4", "space_group": "I-42m", "property": "piezoelectric response", "method": {"name": "r²SCAN, from the Berry phases and stresses of strained cells, the Born charges and the vibrations at Γ, at 0 K", "program": "dft", "known_error": "In our tests of r²SCAN on three crystals like wurtzite, d₃₃ was 2 to 20% from the measured one, and a soft crystal's coefficients, or those whose electrons' and atoms' parts largely cancel, can be much further off."}, "notes": ["The coefficients are the independent ones of one domain, in Voigt's notation, with x along a and y in the plane of a and b. e is for a held strain, and d for a free crystal.", "The remaining notes are on the crystal's structure and ground state.", "The gap in r²SCAN is typically 20 to 30% too narrow, by our tests."], "structure": {"cell": {"a": 4.461, "c": 8.725}, "sites": [["Zn", "2a", 0, 0, 0], ["Al", "4d", 0, 0.5, 0.25], ["Ge", "2b", 0, 0, 0.5], ["N", "8i", 0.2334, 0.2334, 0.3693]], "relaxed_in": "r²SCAN", "starting_structure": "a calculated one from the Alexandria database"}, "values": {"largest_longitudinal_e_C_per_m2": 0.48, "largest_longitudinal_d_pC_per_N": 1.4, "largest_shear_d_pC_per_N": 2.7, "size_of_hydrostatic_d_pC_per_N": 0.0, "largest_longitudinal_g_mV_m_per_N": 18.0, "largest_thickness_coupling_k2_percent": 0.7, "largest_shear_thickness_coupling_k2_percent": 1.3, "largest_clamped_film_e31f_C_per_m2": 0.45, "largest_harvesting_figure_GPa": 2.5, "e_C_per_m2": {"e14": -0.4, "e36": -0.45}, "d_pC_per_N": {"d14": -2.4, "d36": -2.7}, "elastic_constants_GPa": {"C11": 294, "C12": 151, "C13": 158, "C33": 285, "C44": 169, "C66": 168}}, "ground_state": {"method": "r²SCAN", "program": "dft", "energy_above_hull_meV_per_atom": 9, "magnetic_order": "none"}, "notes_on_the_results": {"notes": ["The longitudinal e is largest in size along (x, y, z) = (0.58, 0.58, 0.58), at −0.48 C/m². Of that, +0.87 comes from the electrons with the atoms held, and −1.35 from the atoms' shifts.", "A plate's most nearly longitudinal thickness vibration has a coupling k² of up to 0.7%, with the plate's normal along (x, y, z) = (0.58, 0.58, 0.58). Along it, the static permittivity with the cell held is 8.8, and the stiffness against stretching is 426 GPa. A shear thickness vibration's k² is up to 1.3%, with the normal along (x, y, z) = (0.71, 0.00, 0.70).", "In a film that its substrate holds in the plane, the transverse coefficient e₃₁,f, which is the charge on its faces for a stretch in the plane, is up to 0.45 C/m² in size, with the film's normal along c. The harvesting figure e₃₁,f²/ε is up to 2.5 GPa, with the normal along c, where the film's relative permittivity is 9.0.", "In size, the largest longitudinal d is 1.4 pC/N, along (x, y, z) = (0.58, 0.58, 0.58). The largest voltage coefficient g of a plate with electrodes on its faces, which is d over the free crystal's permittivity, both along its normal, is 18.0 mV m/N, along (x, y, z) = (0.58, 0.58, 0.57). The largest shear coefficient of any cut is 2.7 pC/N in size, with the field along c, and the shear in the plane normal to the field. The crystal isn't polar, so an equal pressure on all sides gives no polarisation."]}, "run_times": {"this_property": ["r²SCAN DFPT Γ-point phonons, permittivity and Born charges with their ground state (8 atoms, 5×5×5 k-mesh, 6×6×6 k-mesh for the field's response in a reduced basis): 2.8 min on 4 vCPUs (AMD EPYC).", "r²SCAN single point with Berry-phase polarisation, 5 runs (8 atoms, 6×6×6 k-mesh): 9 to 15 s each on 4 vCPUs (AMD EPYC), summing to 60 s.", "Together these used 15 vCPU-minutes."]}}